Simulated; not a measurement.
{"series": "The Pt–Si system: Hall coefficients", "what_changes": "the structure, and the share of Si where the formulas differ", "about": "These values are gathered from the members' own records, and the series may have further members that aren't given here. A pair of members is compared in the methods that have both. The methods disagree on it if two put it in opposite orders, each by more than any stated margin, and it's otherwise too close to tell if one is within that margin. Signs are counted likewise. A percentage is null where the mean size is within the margin. Agreement between methods doesn't show that they're right.", "quantities": [{"quantity": "the mean weak-field Hall coefficient at 295 K, for equal mean free paths, in 1e-10 m³/C", "methods_and_checks": ["Plane-wave PAW DFT, on perfect crystals at zero pressure, some of which may really be disordered, or stable only at another pressure or temperature. The main method is r²SCAN. Every method takes the main one's 0 K lattice. The transport is semiclassical, and the scattering isn't calculated: all states are assumed to have equal paths. The mean is a third of the Hall tensor's trace, and is negative for electrons. Our Hall coefficients missed their lab check, which was fixed beforehand for equal paths. In 15 nonmagnetic compounds at room temperature, two of them silicides and none an aluminide, the main method's differed from the measured ones by a median 59%, with one sign wrong, and 5 of 14 elements' signs were wrong too. For equal times the compounds' differed by 57%, with no sign wrong. With the phonons' own scattering they differed by 39%, with no sign wrong, in the 14 that gave a value. Most of the measurements are of films or were read off figures, and three doubtful ones were left out. Other studies of three of our worst misses, which we looked for only afterwards, differ from those used by up to tenfold and lie nearer to ours, so these figures may overstate our errors up to twofold."], "members": [{"member": "Pt3Si (Pnma)", "note": "For a field along at least one axis, the Hall coefficient's sign depends on the scattering. In r²SCAN its bands' parts of the mean Hall coefficient for equal paths nearly cancel, so unequal scattering could change even its sign.", "r²SCAN": 4.61, "PBEsol": 4.99, "LAK": 4.17, "HSE06": 3.67, "r²SCAN with spin–orbit coupling": 3.99}, {"member": "Pt2Si (I4/mmm)", "note": "The mean Hall coefficient's sign depends on the scattering: r²SCAN's for equal paths is the opposite of that for equal times and the phonons' own scattering in r²SCAN, PBEsol and RPBE, and so may be wrong. In r²SCAN its bands' parts of the mean Hall coefficient for equal paths nearly cancel, so unequal scattering could change even its sign. In r²SCAN its ρλ differs 2.7-fold between directions, so a polycrystal's Hall coefficient can lie far from this mean.", "r²SCAN": 0.066, "PBEsol": 0.059, "LAK": 0.075, "HSE06": 0.086, "r²SCAN with spin–orbit coupling": 0.211}, {"member": "PtSi (Pnma)", "note": "Its lattice has imaginary harmonic phonons at 295 K in r²SCAN, of up to 3.6i meV. Whether the real crystal keeps this structure wasn't calculated. In r²SCAN the program warned that its phonons hadn't converged with their meshes. The mean Hall coefficient's sign depends on the scattering: r²SCAN's for equal paths is the opposite of that for equal times, and so may be wrong. In r²SCAN its bands' parts of the mean Hall coefficient for equal paths nearly cancel, so unequal scattering could change even its sign.", "r²SCAN": -0.754, "PBEsol": -0.746, "LAK": -0.748, "HSE06": -0.825, "r²SCAN with spin–orbit coupling": -0.593}, {"member": "Pt2Si3 (P6_3/mmc)", "r²SCAN": 1.66, "PBEsol": 1.58, "LAK": 1.7, "HSE06": 1.64, "r²SCAN with spin–orbit coupling": 1.76}], "agreement": {"margin": 0.05, "all methods": {"on_each_member's_sign": {"agree": 4, "disagree": 0}, "on_each_pair's_order": {"agree": 6, "disagree": 0}}, "PBEsol against r²SCAN": {"on_each_member's_sign": {"agree": 4, "disagree": 0}, "on_each_pair's_order": {"agree": 6, "disagree": 0}, "mean_difference": 0.0753, "mean_absolute_difference_as_percent_of_the_mean_size": 6.7, "mean_absolute_difference_in_changes_between_members_as_percent_of_their_mean_size": 7.9}, "LAK against r²SCAN": {"on_each_member's_sign": {"agree": 4, "disagree": 0}, "on_each_pair's_order": {"agree": 6, "disagree": 0}, "mean_difference": -0.0963, "mean_absolute_difference_as_percent_of_the_mean_size": 7.0, "mean_absolute_difference_in_changes_between_members_as_percent_of_their_mean_size": 8.2}, "HSE06 against r²SCAN": {"on_each_member's_sign": {"agree": 4, "disagree": 0}, "on_each_pair's_order": {"agree": 6, "disagree": 0}, "mean_difference": -0.253, "mean_absolute_difference_as_percent_of_the_mean_size": 14.8, "mean_absolute_difference_in_changes_between_members_as_percent_of_their_mean_size": 16.6}, "r²SCAN with spin–orbit coupling against r²SCAN": {"on_each_member's_sign": {"agree": 4, "disagree": 0}, "on_each_pair's_order": {"agree": 6, "disagree": 0}, "mean_difference": -0.0535, "mean_absolute_difference_as_percent_of_the_mean_size": 14.5, "mean_absolute_difference_in_changes_between_members_as_percent_of_their_mean_size": 13.5}}}, {"quantity": "the mean weak-field Hall coefficient at 295 K, for equal relaxation times, in 1e-10 m³/C", "methods_and_checks": ["Plane-wave PAW DFT, on perfect crystals at zero pressure, some of which may really be disordered, or stable only at another pressure or temperature. The main method is r²SCAN. Every method takes the main one's 0 K lattice. The transport is semiclassical, and the scattering isn't calculated: all states are assumed to have equal times. The mean is a third of the Hall tensor's trace, and is negative for electrons. Our Hall coefficients missed their lab check, which was fixed beforehand for equal paths. In 15 nonmagnetic compounds at room temperature, two of them silicides and none an aluminide, the main method's differed from the measured ones by a median 59%, with one sign wrong, and 5 of 14 elements' signs were wrong too. For equal times the compounds' differed by 57%, with no sign wrong. With the phonons' own scattering they differed by 39%, with no sign wrong, in the 14 that gave a value. Most of the measurements are of films or were read off figures, and three doubtful ones were left out. Other studies of three of our worst misses, which we looked for only afterwards, differ from those used by up to tenfold and lie nearer to ours, so these figures may overstate our errors up to twofold."], "members": [{"member": "Pt3Si (Pnma)", "note": "For a field along at least one axis, the Hall coefficient's sign depends on the scattering. In r²SCAN its bands' parts of the mean Hall coefficient for equal paths nearly cancel, so unequal scattering could change even its sign.", "r²SCAN": 7.51, "PBEsol": 7.39, "LAK": 6.89, "HSE06": 6.58, "r²SCAN with spin–orbit coupling": 10.4}, {"member": "Pt2Si (I4/mmm)", "note": "The mean Hall coefficient's sign depends on the scattering: r²SCAN's for equal paths is the opposite of that for equal times and the phonons' own scattering in r²SCAN, PBEsol and RPBE, and so may be wrong. In r²SCAN its bands' parts of the mean Hall coefficient for equal paths nearly cancel, so unequal scattering could change even its sign. In r²SCAN its ρλ differs 2.7-fold between directions, so a polycrystal's Hall coefficient can lie far from this mean.", "r²SCAN": -0.268, "PBEsol": -0.225, "LAK": -0.311, "HSE06": -0.227, "r²SCAN with spin–orbit coupling": 0.181}, {"member": "PtSi (Pnma)", "note": "Its lattice has imaginary harmonic phonons at 295 K in r²SCAN, of up to 3.6i meV. Whether the real crystal keeps this structure wasn't calculated. In r²SCAN the program warned that its phonons hadn't converged with their meshes. The mean Hall coefficient's sign depends on the scattering: r²SCAN's for equal paths is the opposite of that for equal times, and so may be wrong. In r²SCAN its bands' parts of the mean Hall coefficient for equal paths nearly cancel, so unequal scattering could change even its sign.", "r²SCAN": 0.462, "PBEsol": 0.521, "LAK": 0.476, "HSE06": 0.255, "r²SCAN with spin–orbit coupling": 0.72}, {"member": "Pt2Si3 (P6_3/mmc)", "r²SCAN": 2.91, "PBEsol": 2.92, "LAK": 2.98, "HSE06": 2.75, "r²SCAN with spin–orbit coupling": 2.87}], "agreement": {"margin": 0.05, "all methods": {"on_each_member's_sign": {"agree": 3, "disagree": 1}, "on_each_pair's_order": {"agree": 6, "disagree": 0}}, "PBEsol against r²SCAN": {"on_each_member's_sign": {"agree": 4, "disagree": 0}, "on_each_pair's_order": {"agree": 6, "disagree": 0}, "mean_difference": -0.002, "mean_absolute_difference_as_percent_of_the_mean_size": 2.1, "mean_absolute_difference_in_changes_between_members_as_percent_of_their_mean_size": 2.2}, "LAK against r²SCAN": {"on_each_member's_sign": {"agree": 4, "disagree": 0}, "on_each_pair's_order": {"agree": 6, "disagree": 0}, "mean_difference": -0.145, "mean_absolute_difference_as_percent_of_the_mean_size": 6.7, "mean_absolute_difference_in_changes_between_members_as_percent_of_their_mean_size": 8.2}, "HSE06 against r²SCAN": {"on_each_member's_sign": {"agree": 4, "disagree": 0}, "on_each_pair's_order": {"agree": 6, "disagree": 0}, "mean_difference": -0.314, "mean_absolute_difference_as_percent_of_the_mean_size": 12.0, "mean_absolute_difference_in_changes_between_members_as_percent_of_their_mean_size": 11.5}, "r²SCAN with spin–orbit coupling against r²SCAN": {"on_each_member's_sign": {"agree": 3, "disagree": 1}, "on_each_pair's_order": {"agree": 6, "disagree": 0}, "mean_difference": 0.889, "mean_absolute_difference_as_percent_of_the_mean_size": 32.6, "mean_absolute_difference_in_changes_between_members_as_percent_of_their_mean_size": 34.8}}}, {"quantity": "the transverse magnetoresistance at 295 K, in 10 T and for a path of 10 nm, in %", "methods_and_checks": ["Plane-wave PAW DFT, on perfect crystals at zero pressure, some of which may really be disordered, or stable only at another pressure or temperature. The main method is r²SCAN. Every method takes the main one's 0 K lattice. The transport is semiclassical, and the scattering isn't calculated: all states are assumed to have equal paths. It's a mean over three axes at right angles, and has no lab check."], "members": [{"member": "Pt3Si (Pnma)", "r²SCAN": 4.4, "PBEsol": 4.4, "LAK": 4.4, "HSE06": 4.5, "r²SCAN with spin–orbit coupling": 3.8}, {"member": "Pt2Si (I4/mmm)", "r²SCAN": 0.81, "PBEsol": 0.83, "LAK": 0.79, "HSE06": 0.78, "r²SCAN with spin–orbit coupling": 0.61}, {"member": "PtSi (Pnma)", "note": "Its lattice has imaginary harmonic phonons at 295 K in r²SCAN, of up to 3.6i meV. Whether the real crystal keeps this structure wasn't calculated. In r²SCAN the program warned that its phonons hadn't converged with their meshes.", "r²SCAN": 1.4, "PBEsol": 1.3, "LAK": 1.4, "HSE06": 1.4, "r²SCAN with spin–orbit coupling": 1.6}, {"member": "Pt2Si3 (P6_3/mmc)", "r²SCAN": 1.4, "PBEsol": 1.5, "LAK": 1.4, "HSE06": 1.3, "r²SCAN with spin–orbit coupling": 1.8}], "agreement": {"margin": 0.01, "all methods": {"on_each_member's_sign": {"agree": 4, "disagree": 0}, "on_each_pair's_order": {"agree": 5, "disagree": 1}}, "PBEsol against r²SCAN": {"on_each_member's_sign": {"agree": 4, "disagree": 0}, "on_each_pair's_order": {"agree": 5, "disagree": 0, "too_close_to_tell": 1}, "mean_difference": 0.005, "mean_absolute_difference_as_percent_of_the_mean_size": 2.7, "mean_absolute_difference_in_changes_between_members_as_percent_of_their_mean_size": 5.8}, "LAK against r²SCAN": {"on_each_member's_sign": {"agree": 4, "disagree": 0}, "on_each_pair's_order": {"agree": 5, "disagree": 0, "too_close_to_tell": 1}, "mean_difference": -0.005, "mean_absolute_difference_as_percent_of_the_mean_size": 0.2, "mean_absolute_difference_in_changes_between_members_as_percent_of_their_mean_size": 0.6}, "HSE06 against r²SCAN": {"on_each_member's_sign": {"agree": 4, "disagree": 0}, "on_each_pair's_order": {"agree": 5, "disagree": 0, "too_close_to_tell": 1}, "mean_difference": -0.0075, "mean_absolute_difference_as_percent_of_the_mean_size": 2.9, "mean_absolute_difference_in_changes_between_members_as_percent_of_their_mean_size": 5.8}, "r²SCAN with spin–orbit coupling against r²SCAN": {"on_each_member's_sign": {"agree": 4, "disagree": 0}, "on_each_pair's_order": {"agree": 5, "disagree": 0, "too_close_to_tell": 1}, "mean_difference": -0.05, "mean_absolute_difference_as_percent_of_the_mean_size": 17.5, "mean_absolute_difference_in_changes_between_members_as_percent_of_their_mean_size": 31.6}}}]}